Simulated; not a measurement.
{"formula": "Gd2Ir2O7", "space_group": "Fd-3m", "property": "optical response and colour of a metal", "method": {"name": "r²SCAN", "program": "dft", "known_error": "In our tests on 21 metals, its reflectance near 633 nm missed the measured one by 4 percentage points in the median, but by 19 to 28 in copper, TiN and AuAl₂, and in an earlier test by 38 in VN."}, "notes": ["The spectrum is that of independent particles, without local fields or spin–orbit coupling. The free electrons' damping isn't calculated, but taken as 0.1 eV. The transitions between bands are smeared by 0.1 eV, and their lifetimes, which would smooth peaks and dips, are left out.", "A reflectance is a flat surface's at normal incidence, and the colour is that of its mirror reflection in daylight. They and ε are means over polarisations. The film is free-standing and has that mean ε, and the sunlight is AM1.5G. The sphere is far smaller than the wavelength, and a value for a range is a mean over photon energy.", "These are the figures of the magnetic order that is given, and can change much with that order. The plasma energy and colour can be far off if the moments are false. r²SCAN misplaces the f levels of Gd, so the transitions from or to them are unreliable.", "The lowest plasmon is taken as the first energy at which ε₁ rises through zero with an ε₂ under 2, or under 5 if that zero is sharp. The strongest peak of energy loss can lie far higher.", "The remaining notes are on the crystal's structure and ground state.", "Without a U, r²SCAN can turn an insulating oxide or halide with moments into a metal.", "The magnetic orders were compared without spin–orbit coupling, which is strong on Ir, and can change which is lowest.", "r²SCAN can give a metal moments that are too large, or that the real one lacks, and can choose the wrong order."], "caution": "The crystal's structure or ground state is in some doubt; see the notes after the results.", "values": {"unscreened_plasma_energy_of_free_electrons_eV": 1.56, "lowest_plasmon_eV": 1.27, "interband_onset_eV": null, "width_of_clear_window_above_plasmon_eV": 0.0, "reflectance_percent": {"450 nm": 20, "550 nm": 16, "633 nm": 12, "650 nm": 11}, "permittivity_at_633_nm": {"ε1": 4.3, "ε2": 0.04}, "interband_ε2": {"0.5 eV": 20, "0.75 eV": 9.8, "1 eV": 5.5, "1.25 eV": 1.6, "1.5 eV": 0.85, "2 eV": 0.0, "3 eV": 0.77, "5 eV": 2.3}, "colour_CIELAB": {"L*": 47, "a*": -3, "b*": -9, "C*": 10}, "sunlight_absorbed_by_an_opaque_piece_percent": 77, "daylight_through_a_10_nm_film_percent": 93, "absorption_of_a_small_sphere_in_water_um2_per_um3": {"400 to 700 nm": 0.91, "700 to 1350 nm": 12}, "mean_interband_ε2_from_800_to_2500_nm": 6.5}, "structure": {"origin_choice": 2, "cell": {"a": 10.249}, "sites": [["Gd", "16c", 0, 0, 0], ["Ir", "16d", 0.5, 0.5, 0.5], ["O", "8a", 0.125, 0.125, 0.125], ["O", "48f", 0.4151, 0.125, 0.125]], "relaxed_in": "r²SCAN", "starting_structure": "a guess, made by putting other elements into another crystal's structure, and relaxing or resizing it with learned potentials"}, "ground_state": {"method": "r²SCAN", "program": "dft", "energy_above_hull_meV_per_atom": 0, "magnetic_order": "ferromagnetic", "kind_of_order_is_decided_in_this_method": false}, "notes_on_the_results": {"notes": ["With the transitions between bands, the lowest plasmon lies at 1.27 eV, where the mean ε₁ rises through zero and ε₂, with the free electrons' part, is 1.7.", "Up to 8 eV, the mean ε₂ of the transitions between bands has local peaks of 6.6 at 4.1 eV and 6.3 at 6.5 eV. It is already over 1 at 0.3 eV, the lowest energy that is looked at, so no onset is given. But it falls under 1 higher up. Counting only energies below 5 eV, it stays there longest from 1.45 eV, and that stretch ends at 3.08 eV. It is over 1 at the plasmon, so no clear window, in which it would stay under 1, opens there.", "Between 0.5 and 5 eV, a small sphere of it in water absorbs with its most prominent peak at 1.15 eV, where its cross-section for each volume is 31 μm² per μm³ and ε is −1.8 + 2.9i. The sphere's plasmon needs ε₁ near −3.5 and a small ε₂.", "The remaining notes are on the crystal's structure and ground state.", "The magnetic order is undecided, since the lowest states are too close to rank with confidence.", "The Ir ions lie on a symmetry axis and, by a rough count from the net moment, may have their d level partly filled, and no run started from a Jahn–Teller distortion that alternates from ion to ion. So r²SCAN could have missed a gap that needs such a distortion, or an order of the orbitals or charges.", "Spin–orbit coupling takes the ground state's density of states at the Fermi level from 0.26 to 0.37 per eV per atom."]}, "run_times": {"this_property": ["r²SCAN single point with independent-particle optics (22 atoms, 432 k-points, 154 empty bands, spin-polarised): 20 min on 16 vCPUs (AMD EPYC)."]}}